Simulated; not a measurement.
{"formula": "GaBF4", "space_group": "Pnma", "property": "Seebeck coefficient against doping and temperature", "of": {"carriers": "holes"}, "method": {"name": "Boltzmann equation at a constant relaxation time, on HSE06's bands with spin–orbit coupling, as our own script fitted them to its levels and r²SCAN's", "program": "The DFT code and BoltzTraP2 26.3.1", "known_error": "In our only tests with gaps over 1 eV in r²SCAN, on three oxides and TiCoSb, whose gaps reach 2.2 eV, it fell short of all 14 measured coefficients, typically by a third. Our checks add no k-points between the lines that a note describes, so a value can occasionally be off by several times what they show, above all where many bands cross near an edge, as in a supercell."}, "notes": ["Each mass is that of one parabolic band with as many holes and the same conductivity or Seebeck coefficient.", "The values without an axis are for grains of all orientations side by side.", "While one sign of carrier conducts, the coefficient depends on how the relaxation time changes with energy, and not on its length. The second set of values has scattering in proportion to the density of states, which in doped crystals missed measurements by more, nearly always falling short, and sometimes had the wrong sign.", "Doping only moves the Fermi level in the static crystal's bands, which is crude at 10²¹ per cm³. Phonon drag and polarons are left out, and whether the crystal can be so doped or so heated isn't calculated.", "The remaining notes are on the crystal's structure and ground state.", "The gap of a halide in r²SCAN is typically 25 to 35% too narrow, by our tests."], "caution": "Some of these results are doubtful; see the notes after them.", "values": {"net_doping_per_cm3": [1e+18, 1e+19, 1e+20, 1e+21], "seebeck_coefficient_microvolt_per_K": {"300 K": [783, 585, 386, 190], "600 K": [846, 648, 450, 252], "900 K": [880, 682, 484, 286]}, "seebeck_coefficient_with_scattering_by_density_of_states_microvolt_per_K": {"300 K": [764, 565, 367, 172], "600 K": [862, 664, 466, 274], "900 K": [937, 738, 540, 347]}, "seebeck_coefficient_by_axis_microvolt_per_K": {"a": {"300 K": [780, 582, 384, 186], "600 K": [833, 635, 436, 238], "900 K": [863, 665, 466, 268]}, "b": {"300 K": [781, 582, 384, 187], "600 K": [848, 650, 452, 255], "900 K": [883, 684, 486, 288]}, "c": {"300 K": [840, 642, 444, 256], "600 K": [933, 735, 537, 338], "900 K": [952, 754, 555, 355]}}, "conductivity_over_relaxation_time_1e18_per_ohm_m_s": {"300 K": [0.0043, 0.043, 0.42, 4.1], "600 K": [0.0034, 0.034, 0.34, 3.3], "900 K": [0.003, 0.03, 0.3, 3.0]}, "conductivity_over_relaxation_time_by_axis_1e18_per_ohm_m_s": {"a": {"300 K": [0.0077, 0.077, 0.77, 7.3], "600 K": [0.0058, 0.058, 0.58, 5.5], "900 K": [0.0048, 0.048, 0.48, 4.6]}, "b": {"300 K": [0.0046, 0.046, 0.46, 4.3], "600 K": [0.0037, 0.037, 0.36, 3.5], "900 K": [0.0033, 0.033, 0.33, 3.2]}, "c": {"300 K": [0.00052, 0.0052, 0.052, 0.55], "600 K": [0.00079, 0.0079, 0.079, 0.83], "900 K": [0.001, 0.01, 0.1, 1.1]}}, "fermi_level_below_the_valence_band_top_eV": {"300 K": [-0.18, -0.12, -0.06, 0.01], "600 K": [-0.41, -0.29, -0.17, -0.04], "900 K": [-0.65, -0.47, -0.29, -0.11]}, "conductivity_mass_in_electron_masses": {"300 K": [6.6, 6.6, 6.6, 6.9], "600 K": [8.2, 8.2, 8.3, 8.5], "900 K": [9.3, 9.3, 9.3, 9.5]}, "seebeck_mass_in_electron_masses": {"300 K": [9.4, 9.4, 9.3, 8.8], "600 K": [7.7, 7.7, 7.7, 7.5], "900 K": [6.7, 6.7, 6.6, 6.5]}, "highest_power_factor_over_relaxation_time_1e10_W_per_m_K2_s": {"300 K": 15, "600 K": 21, "900 K": 24}, "doping_at_that_power_factor_per_cm3": {"300 K": 1e+21, "600 K": 1e+21, "900 K": 1e+21}, "seebeck_coefficient_at_that_power_factor_microvolt_per_K": {"300 K": 190, "600 K": 252, "900 K": 286}, "gap_of_these_bands_eV": 6.14}, "structure": {"cell": {"a": 8.698, "b": 5.434, "c": 7.098}, "sites": [["Ga", "4c", 0.1929, 0.25, 0.1842], ["B", "4c", 0.076, 0.25, 0.6778], ["F", "4c", 0.1923, 0.25, 0.5396], ["F", "4c", 0.4312, 0.25, 0.9039], ["F", "8d", 0.0943, 0.0388, 0.791]], "relaxed_in": "r²SCAN", "starting_structure": "a calculated one from the Alexandria database"}, "ground_state": {"method": "r²SCAN", "program": "dft", "energy_above_hull_meV_per_atom": 11, "magnetic_order": "none"}, "notes_on_the_results": {"notes": ["The holes are so heavy that they may hop rather than move in bands, which the calculation assumes.", "The bands are r²SCAN's, corrected by a fit to HSE06's own levels at 36 k-points. Near the edges the fit misses a point that is left out of it by about 1 meV, on average.", "The bands have a gap of 6.14 eV, against a gap of 5.35 eV in r²SCAN with spin–orbit coupling.", "Within 0.3 eV of their top, the valence bands have maxima at the zone-boundary point k = (0, 0.5, 0) (one valley, shared by 2 bands) and at the zone-boundary point k = (0.5, 0.5, 0.5) (one valley, shared by 2 bands, 0.11 eV lower). Here k is in the reciprocal axes of the conventional cell. Valleys with a barrier of under 15 meV between them count as one. Where two bands cross, the interpolation can make the crossing look like a valley.", "The sums count the calculated bands' states within 1.2 eV of the band edges, with BoltzTraP2's limit on the Fermi function's argument (fd._FD_XMAX) set to 60. For the second set, our script finds the mean squared velocity at each energy in bins of 0.005 meV, on up to eight randomly shifted k-meshes.", "BoltzTraP2 interpolated the bands from 383 k-points that symmetry leaves distinct, and misses further points near the edges by about 1 meV. The crystal's lattice planes lie up to 8.7 Å apart, so each k-point near a band edge was put on a line of 12 across the zone, at right angles to those planes. As a check, the sums were repeated with lines of half as many, and with a Fourier series that is smoother from one line to the next, each time with other random shifts. That changes the given tables of Seebeck coefficients and conductivities by 4% or less, with a coefficient's size taken as at least 86 μV/K and at most 500.", "The highest power factor is sought among the dopings of 10¹⁷ to 10²¹ per cm³ that give the coefficient the carriers' own sign, and leave the Fermi level within 0.5 eV of the gap. At 300, 600 and 900 K it is still rising at one of those limits."]}, "run_times": {"this_property": ["r²SCAN+SOC single point with band energies, 6 runs (24 atoms, 36 k-points): from 9 s (bands at 6 k-points) to 63 s (bands at 71 k-points) on 16 vCPUs, summing to 2.7 min.", "Gaussian-process model of a hybrid's correction to the bands, 3 runs: 1 to 2 s each on 4 vCPUs (AMD EPYC), summing to 4 s.", "HSE06+SOC single point with band energies, 3 runs (24 atoms, 12 k-points, light settings): from 1.8 min to 3.5 min (both of those: bands at 9 k-points) on 32 vCPUs (Intel Xeon), summing to 7.5 min.", "r²SCAN+SOC single point with band energies, 3 runs (24 atoms, 36 k-points, bands at 77 k-points): 42 to 55 s each on 16 vCPUs (Intel Xeon), summing to 2.5 min.", "BoltzTraP2, band interpolation and Boltzmann transport, 3 runs (24 atoms, 10 bands): from 13 s to 18 s (both of those: 383 irreducible k-points) on 4 vCPUs (AMD EPYC), summing to 45 s.", "BoltzTraP2, band interpolation and search for valleys (24 atoms, 10 bands, 158 irreducible k-points): 3 s on 4 vCPUs (AMD EPYC).", "Together these used 5.5 vCPU-hours."]}}